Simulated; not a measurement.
{"material": "amorphous SiO₂/largely crystalline HfO₂ with an oxide layer of 75% Pm and 25% Pb", "family": "dipole layers between amorphous silica and largely crystalline hafnia", "design": {"dopant": "Pm", "codopant": "Pb", "share": 25}, "added_cations_1e14_per_cm2": {"Pb": 1.81, "Pm": 5.44}, "method": "Learned potentials made this structure. NEP89 quenched the two films, and PET-MAD relaxed them, and then, with every mass set to 25 u, melted the middle of the stack at 5000 K, held it at 3200 K for 4.5 ps, cooled it to 1400 K in 9 ps and then to 100 K, and relaxed it. r²SCAN in our DFT code at 500 eV (PAW, Γ point, dipole correction) then relaxed it for up to 12 steps, towards 0.12 eV/Å. Atoms tagged 0 stayed where the potentials put them, and those tagged 2 moved as one body. The undoped stacks' and crystalline oxides' values were calculated beforehand in our DFT code, with the same PAW files. A threshold shift is the vacuum step of a blank, which is the same stack with a layer of HfO₂, less this stack's. The learned potential is poor for open 4f shells, so it melted La in place of Pm, and only the DFT relaxation tells the two apart. There Pm is trivalent, with its 4f electrons held in the core, so their levels are left out of the gap.", "check_against_measurements": "This method missed its check: for six elements, differences between mean shifts were 0.32 V off, where 0.25 was allowed and predicting no change gives 0.44. That supports a large change's direction, and not its size. The other quantities are unchecked. No measured shift was compared for Pb. No measured shift was compared for Pm.", "limits": "There is no silicon channel, gate metal or fixed charge, and the layer was put at the interface by hand. The potentials have no explicit long-range electrostatics. PET-MAD's energies favour large dipoles more than r²SCAN's do, so it probably exaggerates differences between layers. The slab's free faces can set its gap. The melt's height is fixed by an assumed volume for each oxide, which the added thickness mostly repeats.", "note": "This is one small glass. Its step scatters from glass to glass by 0.6 to 1.2 V, depending on the layer, so only the mean of many is a prediction. A state's shares are as our DFT code divides it among the atoms, and another division would give other shares.", "caution": "Some of these results are doubtful; see the notes after them.", "zero_of_the_shifts": "The blank only adds HfO₂ to HfO₂, which should shift nothing, yet its vacuum step lies 0.26 ± 0.05 V from that of the stack with no layer, for an unknown cause. So the zero of these shifts is unsure by about that much, and those from the blank were mostly more negative than the measured ones.", "threshold_shift_of_all_cells_V": {"mean": -0.621, "standard_error": 0.069, "cells": 128, "mean_from_the_stack_with_no_layer": -0.356}, "r2SCAN": {"vacuum_step_hafnia_less_silica_eV": -0.384, "slab_gap_eV": 3.379, "highest_filled_state_shares": {"O": 0.93, "Si": 0.01, "Hf": 0.02, "Pb": 0.01, "Pm": 0.04}, "lowest_empty_state_shares": {"O": 0.42, "Si": 0.02, "Hf": 0.03, "Pb": 0.48, "Pm": 0.05}, "threshold_shift_V": -1.14, "largest_force_left_eV_per_angstrom": 0.111, "dopants": {"Pb": {"effective_coordination_number": 3.33, "oxygen_bond_angstrom": 2.349, "share_of_its_oxygens_on_Si": 0.71, "share_of_its_oxygens_on_Hf": 0.71}, "Pm": {"effective_coordination_number": 5.93, "oxygen_bond_angstrom": 2.418, "share_of_its_oxygens_on_Si": 0.46, "share_of_its_oxygens_on_Hf": 0.64}}, "Si_O_Si_bridges": 41, "oxygens_on_one_Si": 15, "O_O_bonds": 0}, "structure_from_the_learned_potentials": {"cell_angstrom": [10.5, 10.5, 29.0], "elements": "O Si Si O O O Si O O O O Si O Si Si O Si Si O O O Si Si O O O O O O O O O Si O O O Si Si O O O Si O O O O Si O Si O Si O O O O Si O O Si Si O O Si Si O O Si O Si O O O Hf O O Hf O O Hf O O O Hf Hf Hf O O Hf O O Hf O O Hf O O O Hf O O O O O O Hf Hf O O O O O O O O O O O Hf Hf O O O O O O Hf Hf O O Hf O O Hf Hf Hf O O O O Hf O Hf Hf Hf Pb Pm O O Pm Pm Pb O O O Pm O O Pm O O O Pm O", "tags": "1101111001111010111110111011011110010100000000110000011001111100100100001221221122211221221112221111111221112112122212211121221222112222211112211111111111111111111", "positions_angstrom": [[1.792, 2.65, 9.239], [1.819, 8.048, 9.2], [0.545, 3.571, 8.643], [1.052, 9.201, 14.666], [10.267, 4.181, 9.91], [9.318, 2.316, 12.588], [5.445, 2.989, 10.898], [4.433, 6.752, 5.056], [5.133, 9.379, 5.552], [8.833, 9.046, 10.306], [4.874, 5.566, 9.276], [9.5, 7.584, 10.508], [9.466, 0.05, 15.035], [8.955, 9.348, 6.692], [2.86, 5.399, 16.604], [5.259, 4.156, 5.112], [8.957, 6.735, 13.594], [10.163, 9.627, 13.891], [1.306, 2.249, 11.764], [5.354, 1.864, 9.754], [10.291, 5.865, 14.084], [8.358, 6.497, 7.946], [3.781, 9.902, 10.951], [6.293, 2.809, 12.232], [3.927, 6.438, 17.263], [4.256, 7.725, 7.493], [8.732, 6.539, 9.502], [0.076, 10.478, 12.572], [6.817, 6.023, 7.87], [3.073, 0.805, 10.645], [9.405, 6.709, 11.844], [7.652, 5.755, 13.24], [5.886, 0.448, 9.248], [9.848, 2.943, 7.668], [9.446, 10.3, 7.906], [3.963, 9.667, 12.547], [4.066, 5.213, 5.49], [2.522, 2.311, 10.642], [5.896, 3.523, 7.522], [5.955, 1.586, 5.596], [10.474, 4.151, 5.379], [6.244, 3.152, 5.976], [1.408, 8.662, 7.729], [2.59, 8.597, 5.488], [10.284, 9.016, 5.767], [8.441, 7.936, 7.266], [4.678, 9.818, 14.104], [9.923, 0.981, 10.28], [6.064, 0.06, 6.21], [7.864, 3.404, 5.79], [1.165, 8.214, 6.196], [2.559, 4.74, 5.042], [1.379, 4.453, 7.545], [7.477, 0.523, 9.408], [3.804, 3.287, 11.074], [1.242, 4.994, 5.994], [0.971, 6.608, 6.025], [2.477, 6.585, 9.016], [10.394, 1.396, 11.796], [8.971, 10.445, 9.466], [5.231, 9.825, 10.215], [6.567, 4.047, 10.024], [9.262, 3.897, 6.454], [3.867, 6.323, 8.283], [2.819, 8.842, 10.192], [5.434, 0.229, 7.71], [4.122, 8.143, 5.895], [0.518, 7.797, 10.084], [6.134, 4.733, 8.583], [9.126, 5.378, 7.096], [7.634, 10.082, 6.053], [3.843, 5.244, 7.089], [3.308, 8.101, 18.454], [5.566, 7.768, 22.141], [5.565, 10.492, 21.948], [0.618, 10.271, 16.516], [9.065, 7.768, 22.14], [7.317, 5.282, 23.902], [8.929, 4.797, 19.82], [7.279, 0.904, 20.23], [9.068, 10.491, 21.948], [0.315, 2.841, 23.952], [9.065, 3.989, 23.529], [9.191, 0.209, 19.774], [0.42, 2.849, 17.901], [3.814, 5.282, 23.903], [9.064, 2.517, 22.14], [5.18, 2.976, 19.806], [3.815, 8.091, 23.955], [7.315, 2.84, 23.958], [10.093, 7.74, 18.998], [5.431, 8.775, 18.453], [10.046, 0.771, 17.899], [9.067, 9.238, 23.531], [0.316, 8.09, 23.954], [0.316, 0.033, 23.905], [10.444, 4.125, 16.295], [2.014, 5.344, 19.728], [1.568, 7.048, 18.495], [6.641, 6.661, 17.072], [5.445, 3.696, 17.781], [7.701, 6.442, 20.256], [9.349, 5.948, 18.101], [0.314, 5.283, 23.903], [2.066, 3.988, 23.529], [7.154, 2.527, 17.494], [3.63, 6.792, 20.09], [8.432, 9.028, 18.951], [7.315, 0.031, 23.905], [3.53, 9.454, 19.952], [7.197, 3.352, 15.671], [9.067, 5.242, 21.945], [10.159, 8.304, 16.965], [2.066, 10.491, 21.948], [5.566, 5.242, 21.947], [5.566, 2.517, 22.142], [4.193, 0.682, 14.859], [5.566, 3.989, 23.53], [7.315, 6.653, 22.429], [0.286, 1.357, 20.369], [0.414, 4.012, 19.599], [1.296, 1.692, 16.03], [2.066, 2.517, 22.14], [8.449, 6.853, 15.3], [3.816, 2.841, 23.956], [3.815, 1.402, 22.431], [1.988, 0.302, 19.747], [7.316, 8.09, 23.957], [2.065, 5.242, 21.946], [2.066, 9.238, 23.53], [0.409, 9.395, 19.809], [7.01, 3.869, 19.837], [0.315, 6.652, 22.428], [5.566, 9.239, 23.531], [0.314, 1.402, 22.43], [2.065, 7.769, 22.138], [3.815, 0.032, 23.906], [3.496, 4.343, 15.521], [3.75, 4.211, 19.936], [10.175, 6.183, 16.2], [0.17, 6.379, 20.397], [7.315, 1.403, 22.431], [3.815, 6.653, 22.429], [5.411, 10.314, 19.775], [1.102, 3.533, 14.47], [5.779, 6.05, 19.102], [7.25, 0.797, 16.541], [5.44, 1.338, 18.424], [6.279, 5.466, 15.302], [3.691, 2.044, 16.656], [2.409, 7.544, 13.854], [3.968, 1.337, 20.39], [9.207, 8.404, 13.515], [4.192, 8.428, 14.822], [7.468, 8.82, 16.728], [2.159, 4.464, 17.753], [6.302, 9.888, 14.049], [7.374, 1.414, 14.225], [2.147, 1.848, 18.485], [2.218, 9.74, 17.694], [8.896, 3.09, 18.359], [8.575, 4.355, 11.444], [1.744, 6.316, 15.799]]}, "structure_after_r2SCAN": {"cell_angstrom": [10.5, 10.5, 29.0], "elements": "O Si Si O O O Si O O O O Si O Si Si O Si Si O O O Si Si O O O O O O O O O Si O O O Si Si O O O Si O O O O Si O Si O Si O O O O Si O O Si Si O O Si Si O O Si O Si O O O Hf O O Hf O O Hf O O O Hf Hf Hf O O Hf O O Hf O O Hf O O O Hf O O O O O O Hf Hf O O O O O O O O O O O Hf Hf O O O O O O Hf Hf O O Hf O O Hf Hf Hf O O O O Hf O Hf Hf Hf Pb Pm O O Pm Pm Pb O O O Pm O O Pm O O O Pm O", "tags": "1101111001111010111110111011011110010100000000110000011001111100100100001221221122211221221112221111111221112112122212211121221222112222211112211111111111111111111", "positions_angstrom": [[1.826, 2.674, 9.2], [1.845, 8.08, 9.213], [0.545, 3.571, 8.643], [0.956, 9.29, 14.305], [10.258, 4.176, 9.906], [9.344, 2.492, 12.46], [5.481, 2.999, 10.886], [4.433, 6.752, 5.056], [5.133, 9.379, 5.552], [8.848, 9.108, 10.265], [4.873, 5.561, 9.273], [9.509, 7.642, 10.46], [9.385, 0.211, 14.662], [8.955, 9.348, 6.692], [3.055, 5.662, 16.169], [5.259, 4.156, 5.112], [8.9, 6.828, 13.428], [10.054, 9.711, 13.572], [1.341, 2.303, 11.697], [5.365, 1.896, 9.724], [10.319, 6.066, 13.861], [8.358, 6.497, 7.946], [3.832, 9.956, 10.931], [6.367, 2.79, 12.184], [4.038, 6.719, 16.89], [4.256, 7.725, 7.493], [8.782, 6.572, 9.46], [0.006, 10.565, 12.28], [6.817, 6.023, 7.87], [3.1, 0.834, 10.584], [9.334, 6.686, 11.725], [7.623, 5.774, 13.146], [5.902, 0.479, 9.231], [9.848, 2.943, 7.668], [9.446, 10.3, 7.906], [4.094, 9.812, 12.53], [4.066, 5.213, 5.49], [2.563, 2.346, 10.6], [5.896, 3.523, 7.522], [5.955, 1.586, 5.596], [10.474, 4.151, 5.379], [6.244, 3.152, 5.976], [1.408, 8.662, 7.729], [2.59, 8.597, 5.488], [10.284, 9.016, 5.767], [8.441, 7.936, 7.266], [4.726, 10.061, 14.125], [9.9, 1.151, 10.13], [6.064, 0.06, 6.21], [7.864, 3.404, 5.79], [1.165, 8.214, 6.196], [2.559, 4.74, 5.042], [1.379, 4.453, 7.545], [7.485, 0.581, 9.377], [3.846, 3.314, 11.052], [1.242, 4.994, 5.994], [0.971, 6.608, 6.025], [2.486, 6.605, 9.028], [10.383, 1.545, 11.647], [8.978, 10.514, 9.438], [5.277, 9.848, 10.197], [6.602, 4.066, 10.016], [9.262, 3.897, 6.454], [3.867, 6.323, 8.283], [2.873, 8.865, 10.196], [5.434, 0.229, 7.71], [4.122, 8.143, 5.895], [0.55, 7.868, 10.12], [6.134, 4.733, 8.583], [9.126, 5.378, 7.096], [7.634, 10.082, 6.053], [3.843, 5.244, 7.089], [3.382, 8.466, 17.876], [5.625, 8.199, 21.625], [5.623, 10.922, 21.432], [0.692, 10.606, 16.033], [9.124, 8.199, 21.624], [7.376, 5.713, 23.387], [8.943, 5.143, 19.384], [7.282, 1.377, 19.66], [9.127, 10.922, 21.432], [0.374, 3.272, 23.437], [9.124, 4.42, 23.014], [9.221, 0.652, 19.242], [0.505, 3.147, 17.591], [3.873, 5.713, 23.387], [9.122, 2.948, 21.624], [5.202, 3.342, 19.323], [3.873, 8.521, 23.439], [7.374, 3.271, 23.442], [10.057, 8.147, 18.603], [5.496, 9.12, 17.947], [10.174, 1.103, 17.416], [9.126, 9.669, 23.015], [0.375, 8.521, 23.438], [0.375, 0.464, 23.389], [10.485, 4.389, 16.017], [2.083, 5.757, 19.233], [1.61, 7.359, 17.936], [6.678, 6.891, 16.801], [5.554, 4.052, 17.309], [7.745, 6.848, 19.766], [9.397, 6.264, 17.726], [0.373, 5.714, 23.387], [2.125, 4.419, 23.013], [7.232, 2.711, 17.212], [3.68, 7.202, 19.591], [8.434, 9.437, 18.544], [7.374, 0.462, 23.389], [3.598, 9.814, 19.418], [7.304, 3.407, 15.35], [9.126, 5.673, 21.429], [10.141, 8.602, 16.594], [2.125, 10.922, 21.432], [5.625, 5.673, 21.431], [5.625, 2.948, 21.626], [4.623, 1.134, 14.566], [5.625, 4.42, 23.014], [7.374, 7.084, 21.913], [0.36, 1.784, 19.829], [0.492, 4.43, 19.146], [1.454, 1.91, 15.493], [2.125, 2.947, 21.624], [8.502, 7.035, 15.09], [3.874, 3.272, 23.44], [3.874, 1.833, 21.915], [2.035, 0.618, 19.251], [7.375, 8.521, 23.441], [2.123, 5.673, 21.43], [2.125, 9.669, 23.014], [0.414, 9.784, 19.38], [7.02, 4.276, 19.377], [0.373, 7.083, 21.912], [5.625, 9.669, 23.015], [0.373, 1.833, 21.914], [2.124, 8.199, 21.622], [3.874, 0.463, 23.39], [3.88, 4.7, 15.132], [3.845, 4.634, 19.457], [10.32, 6.503, 15.933], [0.275, 6.794, 19.916], [7.373, 1.833, 21.915], [3.874, 7.084, 21.913], [5.454, 10.671, 19.248], [0.96, 3.845, 14.086], [5.764, 6.375, 18.754], [7.409, 0.944, 16.395], [5.359, 1.699, 17.883], [6.351, 5.476, 15.208], [3.749, 2.509, 16.233], [2.506, 7.816, 13.568], [4.025, 1.711, 19.898], [9.076, 8.511, 13.191], [3.838, 8.981, 14.958], [7.487, 8.968, 16.363], [2.331, 4.689, 17.258], [6.33, 9.765, 14.219], [7.309, 1.455, 14.131], [2.272, 2.162, 17.995], [2.196, 10.057, 17.267], [8.969, 3.275, 18.107], [8.52, 4.42, 11.401], [1.894, 6.473, 15.34]]}, "notes_on_the_results": {"known_limit": "Where our DFT code holds a lanthanide's 4f shell in the core, it uses pslibrary's PAW files with an added f projector. That projector was set by agreement with VASP, so a repeat in VASP isn't wholly independent. "}, "run_times": ["melt and quench of 2 cells with the learned potential PET-MAD, 64 runs (163 atoms): 2,333 to 4,987 s each on 4 vCPUs (AMD EPYC, Intel Xeon).", "r²SCAN relaxation in our DFT code, 128 runs (163 atoms): 156 to 1,598 s each on 16 vCPUs (AMD EPYC, Intel Xeon).", "HSE06 single point in our DFT code, 4 runs (163 atoms): 1,265 to 1,348 s each on 16 vCPUs (AMD EPYC, Intel Xeon)."]}